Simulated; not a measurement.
{"formula": "Mg2Al", "space_group": "C2/m", "property": "orbital make-up of the electronic states", "method": {"name": "r²SCAN, with Löwdin's projections of the states", "program": "our DFT code", "known_error": "In our tests on 61 crystals, our DFT code and VASP agreed within 0.05 eV on a centre and 1 point on a share nine times in ten, but another choice of orbitals often changes a share by 10 to 60% of itself, and typically moves a centre by 0.1 eV, or by 0.3 for an early metal's d and 0.7 for a metal's p."}, "notes": ["Our DFT code projects the states on free atoms' orbitals, made orthogonal by Löwdin's method, and our own script averages over energy, so counts and shares are approximate.", "A shell's centre is the mean energy of the middle 80% of its filled states, over all its element's atoms, and its marks are the means around their 10% and 90% points. Its count includes its share of the bonds, so a formally empty shell has one too.", "Energies are from the Fermi level, and states are counted down to −17 eV. A shell may have gaps between its marks, so its centre is a mean and needn't be a level. Weight in a distant band can pull a mark far out, and the centre too.", "Densities of states are of both spins, and are converged to about 5%, except beside narrow peaks and in dips. Those at the Fermi level are averaged over about 0.1 eV, so beside a steep edge they take in its tail."], "caution": "Some of these results are doubtful; see the notes after them.", "structure": {"cell": {"a": 10.221, "b": 3.076, "c": 8.55, "beta": 115.07}, "sites": [["Mg", "4i", 0.0045, 0, 0.2281], ["Mg", "4i", 0.3346, 0, 0.4079], ["Al", "4i", 0.3214, 0, 0.9193]], "relaxed_in": "r²SCAN", "starting_structure": "a calculated one from the Alexandria database"}, "values": {"filled_shells": {"Al 3p": {"electrons_per_atom": 2.8, "centre_eV": -3.26, "lower_mark_eV": -6.7, "upper_mark_eV": -0.7}}, "states_at_the_fermi_level_per_eV_per_atom": 0.39, "mean_states_per_eV_per_atom_in_ranges_from_the_fermi_level": {"−1.5 to 0 eV": 0.38, "−0.3 to 0 eV": 0.35, "0 to 0.3 eV": 0.42, "0 to 1.5 eV": 0.41}, "shares_at_the_fermi_level_percent": {"Al 3p": 33, "the rest": 67}, "states_at_the_fermi_level_per_eV_per_atom_of_its_element": {"Al 3p": 0.39}}, "ground_state": {"method": "r²SCAN", "program": "our DFT code", "energy_above_hull_meV_per_atom": 53, "magnetic_order": "none"}, "notes_on_the_results": {"notes": ["Within 1.5 eV of the Fermi level the density of states, per eV and atom and averaged over about 0.1 eV, is highest (0.44) at +0.90 eV. Within 1.5 eV of the Fermi level it is lowest (0.34) at the lower end of that range.", "The rest of the states lies in shells that aren't named, such as most elements' outer s, or in no orbital, as between the atoms. At the Fermi level it is so large that the named shells are a poor description. Most metals' empty p shells aren't projected on, so their neighbours' counts and shares take in part of that weight.", "The remaining notes are on the crystal's structure and ground state.", "Another structure of this formula, one built by analogy with a form of Mg₂In, in space group P-62m, lies 26 meV per atom below the crystal."]}, "run_times": {"this_property": ["Our DFT code, r²SCAN single point with density of states (6 atoms, 12×12×12 k-mesh, 23×23×23 k-mesh for the density of states): 84 s on 16 vCPUs (AMD EPYC)."]}}